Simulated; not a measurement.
{"formula": "LaGdCu2O4", "space_group": "P-3m1", "property": "magnetic ground state among collinear orders", "method": {"name": "r²SCAN", "program": "dft", "known_error": "On compounds whose moments are Gd's in our tests, it told rightly whether a magnet has a net moment or is an antiferromagnet in 74 of 88, and gave a net moment to 14 of the 68 antiferromagnets. Its competing phases and elements may have used any of our builds. Put on one zero, their energies agreed within 0.13 meV per atom in nine of ten, but about one magnetic run in fifty ended in another state."}, "notes": ["The moments are spins alone, and a site's is that within a sphere whose radius is about 0.4 of its atom's shortest bond.", "r²SCAN binds monovalent Cu in oxides too weakly against divalent Cu and the metal, by about 0.1 eV for each Cu atom in our test against measurement. So it makes Cu₂O unstable against CuO and Cu, though the real one is stable.", "The gap in r²SCAN is typically 20 to 30% too narrow, by our tests.", "The nearest spins form triangles, whose three spins can't all be opposed. So a non-collinear order, which this search leaves out, may be lower."], "caution": "Some of these results are doubtful; see the notes after them.", "structure": {"cell": {"a": 3.735, "c": 11.3}, "sites": [["La", "1a", 0, 0, 0], ["Gd", "1b", 0, 0, 0.5], ["Cu", "2d", "1/3", "2/3", 0.2553], ["O", "2d", "1/3", "2/3", 0.0961], ["O", "2d", "1/3", "2/3", 0.4143]], "relaxed_in": "r²SCAN", "starting_structure": "a calculated one from the Open Quantum Materials Database"}, "values": {"magnetic_order": "antiferromagnetic", "kind_of_order_is_decided_in_this_method": true, "net_moment_μB_per_formula_unit": 0.0, "site_moments_μB": {"Gd": [6.87, -6.87]}, "list_of_orders": [{"order": "the ground state's order (spins opposed in 2/3 of the Gd–Gd pairs at 3.73 Å, 1/3 at 6.47 Å and none at 11.30 Å)", "energy_meV_per_magnetic_atom": -2.8}, {"order": "spins opposed in 2/3 of the Gd–Gd pairs at 3.73 Å, 2/3 at 6.47 Å and all at 11.30 Å", "energy_meV_per_magnetic_atom": -2.7}, {"order": "spins opposed in 2/3 of the Gd–Gd pairs at 3.73 Å, 2/3 at 6.47 Å and none at 11.30 Å", "energy_meV_per_magnetic_atom": -2.7}, {"order": "spins opposed in 1/3 of the Gd–Gd pairs at 3.73 Å, 2/3 at 6.47 Å and none at 11.30 Å", "energy_meV_per_magnetic_atom": -1.4}, {"order": "parallel spins", "energy_meV_per_magnetic_atom": 0}]}, "ground_state": {"method": "r²SCAN", "program": "dft", "energy_above_hull_meV_per_atom": 39}, "notes_on_the_results": {"notes": ["By their coarse meshes of k-points, the list's energies can be several meV off.", "Spins are opposed in 2/3 of the Gd–Gd pairs at 3.73 Å. The spins form (110) layers 1.9 Å apart, two up and two down.", "This is the lowest state found from six collinear starts. The list's distances and energies, per Gd, are from rougher runs with fewer k-points, on the structure relaxed from parallel spins. With the full k-points, and relaxed only where that promised a gain, this state lies 2.7 meV per Gd below parallel spins. Relaxing this order promised next to no gain, so its structure is the one to which the parallel start relaxed. The list leaves out further states, from 0.0 up."]}}